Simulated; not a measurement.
{"formula": "Tl2TcCl4F2", "space_group": "C2/m", "property": "orbital make-up of the electronic states", "method": {"name": "r²SCAN+rVV10, with Löwdin's projections of the states", "program": "our DFT code", "known_error": "In our tests on 61 crystals, our DFT code and VASP agreed within 0.05 eV on a centre and 1 point on a share nine times in ten, but another choice of orbitals often changes a share by 10 to 60% of itself, and typically moves a centre by 0.1 eV, or by 0.3 for an early metal's d and 0.7 for a metal's p."}, "notes": ["Our DFT code projects the states on free atoms' orbitals, made orthogonal by Löwdin's method, and our own script averages over energy, so counts and shares are approximate.", "A shell's centre is the mean energy of the middle 80% of its filled states, over all its element's atoms, and its marks are the means around their 10% and 90% points. Its count includes its share of the bonds, so a formally empty shell has one too.", "What a shell has below the lowest energy that is counted, as in the 2s bands of N, O and F, is left out, so its count can be short.", "Energies are from the valence-band top, and states are counted down to −12 eV, or −17 for Tl 6s. A shell may have gaps between its marks, so its centre is a mean and needn't be a level. Weight in a distant band can pull a mark far out, and the centre too.", "The shares of the highest filled and the lowest empty state are means over any states that are degenerate with them. Those within 0.3 eV can differ, since a flatter band nearby can outweigh that state.", "The rest of the states lies in shells that aren't named, such as most elements' outer s, or in no orbital, as between the atoms. Most metals' empty p shells aren't projected on, so their neighbours' counts and shares take in part of that weight.", "These states are calculated without spin–orbit coupling, which would split Tl 6p.", "The remaining notes are on the crystal's structure and ground state.", "Without a U, the gap in r²SCAN+rVV10 of a compound with moments on an open d shell can be several times too narrow.", "r²SCAN+rVV10 can choose the wrong magnetic order, or give one to a crystal that really has none."], "values": {"filled_shells": {"Tl 6s": {"electrons_per_atom": 1.9, "centre_eV": -3.03, "lower_mark_eV": -5.3, "upper_mark_eV": -0.9}, "Tl 6p": {"electrons_per_atom": 0.5, "centre_eV": -3.1, "lower_mark_eV": -5.0, "upper_mark_eV": -1.1}, "Tc 4d": {"electrons_per_atom": 4.9, "centre_eV": -3.02, "lower_mark_eV": -5.4, "upper_mark_eV": -0.1}, "Cl 3p": {"electrons_per_atom": 5.3, "centre_eV": -2.48, "lower_mark_eV": -4.6, "upper_mark_eV": -1.0}, "F 2p": {"electrons_per_atom": 5.6, "centre_eV": -3.85, "lower_mark_eV": -5.6, "upper_mark_eV": -1.9}}, "shares_within_0.3_eV_of_the_valence_band_top_percent": {"Tc 4d": 50, "Cl 3p": 30, "F 2p": 14, "Tl 6s": 4, "Tl 6p": 2, "the rest": 1}, "shares_within_0.3_eV_of_the_conduction_band_bottom_percent": {"Tc 4d": 76, "Cl 3p": 17, "Tl 6p": 4, "Tl 6s": 1, "the rest": 2}, "shares_of_the_highest_filled_state_percent": {"Tc 4d": 43, "Cl 3p": 35, "F 2p": 12, "Tl 6s": 8, "Tl 6p": 1, "the rest": 1}, "shares_of_the_lowest_empty_state_percent": {"Tc 4d": 78, "Cl 3p": 14, "Tl 6p": 5, "Tl 6s": 1, "the rest": 3}}, "structure": {"cell": {"a": 10.965, "b": 6.82, "c": 5.514, "beta": 100.73}, "sites": [["Tl", "4i", 0.3287, 0, 0.6854], ["Tc", "2a", 0, 0, 0], ["Cl", "8j", 0.0976, 0.2462, 0.8036], ["F", "4i", 0.1412, 0, 0.2701]], "relaxed_in": "r²SCAN+rVV10", "starting_structure": "a calculated one from the Alexandria database"}, "ground_state": {"method": "r²SCAN+rVV10", "program": "our DFT code", "energy_above_hull_meV_per_atom": 30, "magnetic_order": "antiferromagnetic"}, "run_times": {"this_property": ["Our DFT code, r²SCAN+rVV10 single point with density of states (18 atoms, 5×5×5 k-mesh, 10×10×10 k-mesh for the density of states, spin-polarised): 89 s on 16 vCPUs (AMD EPYC)."]}}